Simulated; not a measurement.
{"formula": "Ga7AlP8", "space_group": "F-43m", "property": "core-level shift in X-ray photoemission", "of": {"line": "Ga 2p", "reference": "gallium, in space group 64"}, "method": {"name": "r²SCAN without spin–orbit coupling, with a core electron taken out of one atom in a supercell of 64 atoms, and the valence electrons relaxed (ΔSCF). Our own script subtracts the reference crystal's result", "program": "VASP 6.6.1, with our DFT code and pydefect 0.10.1 for a charged supercell's images", "known_error": "In our tests on 31 lines of mostly covalent crystals with a gap and no oxygen or halogen, it missed the measured shifts by 0.3 eV on average, usually too high, and by about 0.9 in diamond, AlN and ZnS, while in ionic oxides most shifts were about 1 eV too high."}, "notes": ["The hole leaves the supercell charged. The screening part includes a correction of +0.21 eV for its periodic images, with the electrons' permittivity of 9.1 that our DFT code gives in r²SCAN.", "Counted from the valence band's top, as the known error's measurements of such crystals are too, a shift tells as much of that top as of the atom's charge. Counted from the Fermi level, as most spectra are, the line would lie higher by up to that top's real distance from the conduction band. The top is r²SCAN's, whose error differs between kinds of state, so a small shift between two crystals with unlike tops may be the functional's.", "The sites of Ga are numbered as the structure lists them, and a value without a site is the mean over its atoms.", "A positive shift is a higher binding energy than the reference's. The initial-state part is from the level's depth in the ground state, and the screening part is positive where the hole is screened less well than in the reference. Satellites, vibrations and surfaces are left out.", "The level's depth is from the crystal's own cell, and the screening part from two runs of the supercell with the same settings, with the hole and without. There the hole's atom is a species of its own, and the others may have softer PAW files.", "The reference was calculated at its measured structure.", "The remaining notes are on the crystal's structure and ground state.", "The gap in r²SCAN is typically 20 to 30% too narrow, by our tests."], "structure": {"cell": {"a": 10.912}, "sites": [["Ga", "4a", 0, 0, 0], ["Ga", "24g", 0.0001, 0.25, 0.25], ["Al", "4b", 0.5, 0.5, 0.5], ["P", "16e", 0.375, 0.375, 0.375], ["P", "16e", 0.875, 0.875, 0.875]], "relaxed_in": "r²SCAN", "starting_structure": "an ordered model of a disordered alloy, made by putting other elements into a structure from the Materials Project or the Crystallography Open Database and relaxing it with the learned potential PET-OMat"}, "values": {"binding_energy_from_the_valence_band_top_eV": 1116.43, "binding_energy_shift_eV": 0.03, "initial_state_part_eV": -0.65, "screening_part_eV": 0.68, "binding_energy_from_the_valence_band_top_by_site_eV": {"Ga1": 1116.42, "Ga2": 1116.43}, "binding_energy_shift_by_site_eV": {"Ga1": 0.02, "Ga2": 0.03}, "initial_state_part_by_site_eV": {"Ga1": -0.66, "Ga2": -0.65}, "screening_part_by_site_eV": {"Ga1": 0.68, "Ga2": 0.68}, "counted_from": "the valence band's top", "reference_counted_from": "the Fermi level"}, "ground_state": {"method": "r²SCAN", "program": "our DFT code", "energy_above_hull_meV_per_atom": 2, "magnetic_order": "none"}, "run_times": {"this_property": ["Our DFT code, r²SCAN DFPT permittivity and Born charges with their ground state (16 atoms, 4×4×4 k-mesh, 4×4×4 k-mesh for the density and further k-points of its own for the field's response): 17 s on 16 vCPUs (AMD EPYC).", "pydefect, image-charge correction: 2 s on 4 vCPUs (Intel Xeon).", "Its runs, timed or not, include those on its reference."]}}